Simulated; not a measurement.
{"material": "P2₁3 CoSi(110) on Pnma Cr₃C(011)", "family": "joints between two conductors", "design": {"substrate": "Cr3C", "film": "CoSi", "fit": 1}, "method": "One abrupt interface between two stoichiometric slabs in vacuum, at 0 K, with the film strained to the substrate. Indices are on the axes of each space group's standard setting. Each crystal was relaxed beforehand in r²SCAN+rVV10 in VASP. The learned potential PET-MAD ranked its faces and endings, and with D3 chose the arrangement, and but for magnetic metals and some other magnets set the film's thinning and inner displacements and each slab's far face, which DFT holds as they are. r²SCAN+rVV10 in our DFT code (PAW, 480 eV, dipole correction) relaxed up to 6 Å on each side of the interface, and the same atoms of each slab alone, for up to three pairs of endings. The values are those of the pair with the highest work of separation less the cost of its two cuts, which is the potential's less what the bare slabs gain in DFT.", "check_against_measurements": {"summary": "The works were compared with published values for 30 pairs. The 6 pairs of solid elements, whose values rest on estimated surface energies, were 0.27 J/m² off (root mean square), but the 24 of a metal on a carbide, nitride or boride, mostly measured as liquid drops and then raised by 28% (the median by which the solid metals' calculated surface energies exceed their liquids' measured surface tensions), were 1.3 J/m² too high on average, and their differences hardly beat predicting none (1.15 against 1.26 J/m²). The work functions of 41 faces, nearly all of elements, were 0.31 eV off, and 0.11 eV too low on average. Works between other compounds, and the distance, are unchecked. About a fifth of the library was added after this comparison: most of its magnets, ordered alloys and semimetals, every crystal of over 24 atoms, and those with Pr, Nd or a noble gas.", "properties": {"work of separation": {"bar": "missed, with an error in a change of 1.18 J/m², against a bar of 0.45 and 1.44 for predicting no change", "least_change_taken_as_resolved": "1.45 J/m²"}, "contact potential": {"bar": "missed, with an error in a change of 0.41 eV, against a bar of 0.30 and 0.82 for predicting no change", "least_change_taken_as_resolved": "0.45 eV"}}}, "warnings": ["Nothing tests whether the two crystals would react, or whether this interface could be grown. Other faces, endings or oxygen contents can give very different values."], "caution": "Some of these results are doubtful; see the notes after them.", "substrate": {"formula": "Cr3C", "space_group": "Pnma", "lattice_lengths_A": [5.187, 6.558, 4.47], "face": "(011)", "cells_in_the_ending": 1, "outer_planes_before_relaxing": "Cr₂, Cr₂ at 0.4 Å, Cr₂C₂ at 1.0 Å, Cr₂C₂ at 2.0 Å", "bare_work_function_eV": 4.67}, "film": {"formula": "CoSi", "space_group": "P2_13", "lattice_lengths_A": [4.376, 4.376, 4.376], "face": "(110)", "cells_in_the_ending": 1, "outer_planes_before_relaxing": "Si, CoSi at 0.6 Å, Co₂ at 1.4 Å, CoSi at 2.1 Å", "note": "The lattice lengths are the unstrained crystal's, and the bare levels the strained film's.", "bare_work_function_eV": 5.15}, "fit": "3 cells of CoSi(110) on 2 of Cr₃C(011), with [1-11] along [01-1], in 82.3 Å² and 224 atoms; the film is strained by +4.7% and −3.2% in the plane and −0.3% along its normal", "values": {"work_of_separation_J_per_m2": 4.42, "shortest_distance_across_A": 1.9, "contact_potential_eV": 0.48}, "standard_errors": {}, "definitions": {"work_of_separation_J_per_m2": "The energy to part the interface into two relaxed slabs, with the film still strained.", "shortest_distance_across_A": "The shortest distance between an atom of the substrate and one of the film.", "contact_potential_eV": "The film's work function less the substrate's, on the bare faces that join."}, "search": ["the learned potential PET-MAD, with D3's dispersion, relaxed 32 placings of 2 pairs of endings, and has a work of separation of 4.55 J/m² for this one", "Cr₃C ends, before relaxing and in one cell of its face, in Cr₂, Cr₂ at 0.4 Å, Cr₂C₂ at 1.0 Å, Cr₂C₂ at 2.0 Å", "CoSi ends, before relaxing and in one cell of its face, in Si, CoSi at 0.6 Å, Co₂ at 1.4 Å, CoSi at 2.1 Å", "CoSi is chiral, and the search may have laid it in either hand"], "other_endings": ["in the same DFT with Cr₃C ending in Cr₂C₂, Cr₂ at 0.7 Å, Cr₂ at 1.1 Å, Cr₂ at 1.8 Å, which ranks 0.41 J/m² behind: contact potential +0.92 eV and work of separation 3.79 J/m² (its joined cell's furthest atom, of Cr, moved 1.18 Å)"], "bonding": "shortest distance across 1.90 Å (Si–C, the film's atom first); contacts within 1.17 times their covalent radii and 0.7 Å of both atoms' shortest: Si–C 1.2 per nm² at 1.90 Å, Co–Cr 19.4 per nm² at 2.16–3.06 Å, Si–Cr 26.7 per nm² at 2.32–2.81 Å", "structure": {"cell_A": [[0.0, 7.937, 0.0], [-10.374, 0.0, 0.0], [0.0, 0.0, 40.32]], "symbols": "Cr Cr Cr Cr C C Cr Cr Cr Cr C C Cr Cr Cr Cr Cr Cr Cr Cr C C Cr Cr Cr Cr C C Cr Cr Cr Cr Cr Cr Cr Cr C C Cr Cr Cr Cr C C Cr Cr Cr Cr Cr Cr Cr Cr C C Cr Cr Cr Cr C C Cr Cr Cr Cr Cr Cr Cr Cr C C Cr Cr Cr Cr C C Cr Cr Cr Cr Cr Cr Cr Cr C C Cr Cr Cr Cr C C Cr Cr Cr Cr Cr Cr Cr Cr C C Cr Cr Cr Cr C C Cr Cr Cr Cr Cr Cr Cr Cr C C Cr Cr Cr Cr C C Cr Cr Cr Cr Si Co Si Co Co Co Si Si Si Co Si Co Co Co Si Si Si Co Si Co Co Co Si Si Si Co Si Co Co Co Si Si Si Co Si Co Co Co Si Si Si Co Si Co Co Co Si Si Si Co Si Co Co Co Si Si Si Co Si Co Co Co Si Si Si Co Si Co Co Co Si Si Si Co Si Co Co Co Si Si Si Co Si Co Co Co Si Si Si Co Si Co Co Co Si Si", "substrate_atoms": 128, "positions_from_the_learned_potential_A": [[-5.15, 1.56, 7.01], [-2.63, 5.53, 7.01], [-0.75, 7.21, 7.13], [-1.85, 3.25, 7.14], [-3.24, 1.88, 7.51], [-4.54, 5.85, 7.52], [-3.62, 7.72, 7.71], [-4.17, 3.74, 7.71], [-1.69, 1.05, 8.42], [-0.91, 5.01, 8.42], [-1.97, 6.81, 8.68], [-0.62, 2.84, 8.68], [-4.28, 1.55, 9.23], [-3.5, 5.52, 9.22], [-0.16, 7.29, 9.6], [-2.43, 3.32, 9.6], [-5.03, 3.82, 10.29], [-2.76, 7.78, 10.28], [-0.94, 1.68, 10.74], [-1.65, 5.64, 10.74], [-3.26, 4.39, 11.13], [-4.53, 0.42, 11.13], [-3.52, 2.17, 11.48], [-4.26, 6.14, 11.47], [-1.69, 3.6, 12.2], [-0.9, 7.57, 12.2], [-1.94, 1.37, 12.48], [-0.65, 5.34, 12.48], [-4.28, 4.06, 12.87], [-3.5, 0.09, 12.87], [-0.13, 1.94, 13.31], [-2.46, 5.9, 13.31], [-5.06, 6.39, 14.02], [-2.72, 2.42, 14.02], [-0.9, 4.26, 14.46], [-1.69, 0.29, 14.46], [-3.25, 6.95, 14.85], [-4.53, 2.98, 14.85], [-3.5, 4.72, 15.12], [-4.28, 0.75, 15.12], [-1.67, 6.16, 15.88], [-0.93, 2.19, 15.82], [-1.94, 3.97, 16.19], [-0.65, 7.91, 16.21], [-4.24, 6.63, 16.57], [-3.53, 2.68, 16.55], [-0.14, 4.49, 17.01], [-2.43, 0.53, 17.03], [-5.05, 1.01, 17.74], [-2.73, 4.97, 17.81], [-0.88, 6.76, 18.13], [-1.65, 2.78, 17.98], [-3.26, 1.5, 18.62], [-4.54, 5.49, 18.63], [-3.53, 7.3, 18.79], [-4.28, 3.26, 18.77], [-1.68, 0.65, 19.7], [-0.84, 4.66, 19.58], [-2.04, 6.36, 19.63], [-0.58, 2.36, 19.56], [-4.42, 1.04, 20.39], [-3.48, 5.19, 20.41], [-0.54, 7.07, 20.82], [-2.46, 2.89, 20.16], [-10.34, 1.56, 7.01], [-7.82, 5.53, 7.01], [-5.94, 7.21, 7.13], [-7.03, 3.25, 7.14], [-8.43, 1.88, 7.51], [-9.73, 5.85, 7.52], [-8.8, 7.72, 7.71], [-9.35, 3.74, 7.71], [-6.87, 1.05, 8.42], [-6.1, 5.01, 8.42], [-7.16, 6.81, 8.68], [-5.81, 2.84, 8.68], [-9.46, 1.55, 9.23], [-8.69, 5.52, 9.22], [-5.35, 7.29, 9.6], [-7.62, 3.32, 9.6], [-10.21, 3.82, 10.29], [-7.94, 7.78, 10.28], [-6.13, 1.68, 10.74], [-6.84, 5.64, 10.74], [-8.44, 4.39, 11.13], [-9.71, 0.42, 11.13], [-8.71, 2.17, 11.48], [-9.45, 6.14, 11.47], [-6.88, 3.6, 12.2], [-6.09, 7.57, 12.2], [-7.13, 1.37, 12.48], [-5.84, 5.34, 12.48], [-9.47, 4.06, 12.87], [-8.68, 0.09, 12.87], [-5.32, 1.94, 13.31], [-7.65, 5.9, 13.31], [-10.24, 6.39, 14.02], [-7.91, 2.42, 14.02], [-6.09, 4.26, 14.46], [-6.88, 0.29, 14.46], [-8.43, 6.95, 14.85], [-9.72, 2.98, 14.85], [-8.68, 4.72, 15.12], [-9.47, 0.75, 15.12], [-6.85, 6.16, 15.83], [-6.12, 2.18, 15.86], [-7.13, 3.92, 16.19], [-5.85, 7.92, 16.18], [-9.43, 6.64, 16.59], [-8.72, 2.66, 16.6], [-5.35, 4.5, 17.03], [-7.65, 0.51, 17.03], [-10.24, 1.02, 17.78], [-7.89, 4.98, 17.74], [-6.1, 6.75, 18.01], [-6.87, 2.77, 18.1], [-8.42, 1.5, 18.64], [-9.68, 5.47, 18.54], [-8.8, 7.23, 18.94], [-9.35, 3.31, 18.94], [-6.87, 0.55, 19.61], [-6.16, 4.6, 19.62], [-7.21, 6.28, 19.53], [-5.86, 2.36, 19.76], [-9.59, 1.17, 20.35], [-8.53, 4.98, 20.32], [-5.27, 6.78, 20.29], [-7.65, 2.65, 20.63], [-4.27, 4.82, 33.31], [-9.77, 1.26, 32.75], [-1.46, 2.12, 32.76], [-3.43, 1.21, 32.09], [-2.62, 3.93, 31.93], [-1.23, 0.13, 31.19], [-4.68, 3.01, 31.41], [-10.22, 2.05, 30.69], [-2.43, 2.09, 30.32], [-1.1, 3.9, 29.72], [-3.18, 4.7, 29.73], [-5.2, 3.89, 29.06], [-0.86, 1.27, 28.81], [-2.96, 2.78, 28.19], [-2.96, 0.4, 28.19], [-1.57, 4.7, 27.64], [-4.15, 4.71, 27.24], [-9.74, 1.24, 26.66], [-1.44, 2.06, 26.65], [-3.47, 1.25, 26.02], [-2.59, 3.9, 25.8], [-1.21, 0.14, 25.12], [-4.7, 3.03, 25.13], [-10.18, 2.02, 24.51], [-2.38, 1.98, 24.2], [-1.09, 3.83, 23.75], [-3.19, 4.8, 23.63], [-5.21, 3.98, 23.13], [-0.83, 1.34, 22.56], [-3.05, 2.88, 22.3], [-2.82, 0.31, 21.94], [-1.59, 4.62, 21.77], [-7.73, 2.18, 33.31], [-2.85, 6.55, 32.75], [-4.91, 7.41, 32.76], [-6.88, 6.5, 32.09], [-6.08, 1.28, 31.93], [-4.69, 5.42, 31.19], [-8.14, 0.37, 31.41], [-3.3, 7.34, 30.69], [-5.89, 7.38, 30.32], [-4.56, 1.26, 29.72], [-6.63, 2.06, 29.73], [-8.66, 1.25, 29.06], [-4.32, 6.56, 28.81], [-6.42, 0.13, 28.19], [-6.42, 5.69, 28.19], [-5.03, 2.05, 27.64], [-7.6, 2.07, 27.24], [-2.82, 6.55, 26.68], [-4.91, 7.36, 26.65], [-6.94, 6.55, 26.01], [-6.04, 1.26, 25.77], [-4.69, 5.47, 25.18], [-8.15, 0.42, 25.07], [-3.3, 7.36, 24.55], [-5.88, 7.39, 24.18], [-4.55, 1.26, 23.59], [-6.62, 2.13, 23.35], [-8.65, 1.28, 22.87], [-4.34, 6.61, 22.68], [-6.4, 0.12, 22.07], [-6.41, 5.66, 22.08], [-4.91, 3.24, 21.16], [-0.81, 7.47, 33.31], [-6.31, 3.9, 32.75], [-8.37, 4.77, 32.76], [-10.34, 3.86, 32.09], [-9.54, 6.57, 31.93], [-8.15, 2.78, 31.19], [-1.23, 5.66, 31.41], [-6.76, 4.69, 30.69], [-9.35, 4.74, 30.32], [-8.02, 6.55, 29.72], [-10.09, 7.35, 29.73], [-1.74, 6.54, 29.06], [-7.78, 3.91, 28.81], [-9.88, 5.42, 28.19], [-9.88, 3.05, 28.19], [-8.49, 7.35, 27.64], [-0.69, 7.36, 27.24], [-6.29, 3.89, 26.69], [-8.37, 4.72, 26.66], [-0.01, 3.88, 26.05], [-9.5, 6.57, 25.76], [-8.13, 2.76, 25.11], [-1.23, 5.69, 25.16], [-6.77, 4.72, 24.6], [-9.32, 4.7, 24.25], [-8.03, 6.56, 23.62], [-10.11, 7.43, 23.45], [-1.76, 6.51, 23.01], [-7.8, 4.01, 22.72], [-9.91, 5.36, 22.19], [-9.79, 3.09, 21.87], [-8.45, 7.31, 21.47]], "relaxed_positions_A": [[-5.15, 1.56, 7.01], [-2.63, 5.53, 7.01], [-0.75, 7.21, 7.13], [-1.85, 3.25, 7.14], [-3.24, 1.88, 7.51], [-4.54, 5.85, 7.52], [-3.62, 7.72, 7.71], [-4.17, 3.74, 7.71], [-1.69, 1.05, 8.42], [-0.91, 5.01, 8.42], [-1.97, 6.81, 8.68], [-0.62, 2.84, 8.68], [-4.28, 1.55, 9.23], [-3.5, 5.52, 9.22], [-0.16, 7.29, 9.6], [-2.43, 3.32, 9.6], [-5.03, 3.82, 10.29], [-2.76, 7.78, 10.28], [-0.94, 1.68, 10.74], [-1.65, 5.64, 10.74], [-3.26, 4.39, 11.13], [-4.53, 0.42, 11.13], [-3.52, 2.17, 11.48], [-4.26, 6.14, 11.47], [-1.69, 3.6, 12.2], [-0.9, 7.57, 12.2], [-1.94, 1.37, 12.48], [-0.65, 5.34, 12.48], [-4.28, 4.06, 12.87], [-3.5, 0.09, 12.87], [-0.13, 1.94, 13.31], [-2.46, 5.9, 13.31], [-5.06, 6.39, 14.02], [-2.72, 2.42, 14.02], [-0.9, 4.26, 14.46], [-1.69, 0.29, 14.46], [-3.25, 6.95, 14.85], [-4.53, 2.98, 14.85], [-3.5, 4.72, 15.12], [-4.28, 0.75, 15.12], [-1.67, 6.14, 15.91], [-0.91, 2.16, 15.86], [-1.95, 3.94, 16.18], [-0.64, 7.9, 16.2], [-4.26, 6.6, 16.56], [-3.52, 2.63, 16.55], [-0.14, 4.47, 17.0], [-2.44, 0.5, 17.01], [-5.07, 0.97, 17.76], [-2.73, 4.95, 17.81], [-0.84, 6.77, 18.14], [-1.69, 2.76, 17.99], [-3.26, 1.47, 18.63], [-4.57, 5.46, 18.63], [-3.52, 7.23, 18.78], [-4.28, 3.22, 18.77], [-1.67, 0.63, 19.69], [-0.88, 4.61, 19.58], [-2.04, 6.3, 19.58], [-0.57, 2.33, 19.55], [-4.4, 1.02, 20.38], [-3.5, 5.09, 20.36], [-0.55, 7.02, 20.82], [-2.43, 2.8, 20.21], [-10.34, 1.56, 7.01], [-7.82, 5.53, 7.01], [-5.94, 7.21, 7.13], [-7.03, 3.25, 7.14], [-8.43, 1.88, 7.51], [-9.73, 5.85, 7.52], [-8.8, 7.72, 7.71], [-9.35, 3.74, 7.71], [-6.87, 1.05, 8.42], [-6.1, 5.01, 8.42], [-7.16, 6.81, 8.68], [-5.81, 2.84, 8.68], [-9.46, 1.55, 9.23], [-8.69, 5.52, 9.22], [-5.35, 7.29, 9.6], [-7.62, 3.32, 9.6], [-10.21, 3.82, 10.29], [-7.94, 7.78, 10.28], [-6.13, 1.68, 10.74], [-6.84, 5.64, 10.74], [-8.44, 4.39, 11.13], [-9.71, 0.42, 11.13], [-8.71, 2.17, 11.48], [-9.45, 6.14, 11.47], [-6.88, 3.6, 12.2], [-6.09, 7.57, 12.2], [-7.13, 1.37, 12.48], [-5.84, 5.34, 12.48], [-9.47, 4.06, 12.87], [-8.68, 0.09, 12.87], [-5.32, 1.94, 13.31], [-7.65, 5.9, 13.31], [-10.24, 6.39, 14.02], [-7.91, 2.42, 14.02], [-6.09, 4.26, 14.46], [-6.88, 0.29, 14.46], [-8.43, 6.95, 14.85], [-9.72, 2.98, 14.85], [-8.68, 4.72, 15.12], [-9.47, 0.75, 15.12], [-6.86, 6.12, 15.86], [-6.1, 2.16, 15.89], [-7.13, 3.91, 16.2], [-5.85, 7.9, 16.18], [-9.43, 6.62, 16.57], [-8.71, 2.63, 16.57], [-5.34, 4.46, 17.03], [-7.65, 0.5, 17.05], [-10.25, 1.02, 17.8], [-7.88, 4.97, 17.76], [-6.11, 6.75, 18.02], [-6.89, 2.75, 18.13], [-8.41, 1.48, 18.66], [-9.7, 5.44, 18.54], [-8.79, 7.2, 18.94], [-9.38, 3.28, 18.88], [-6.88, 0.55, 19.64], [-6.15, 4.59, 19.63], [-7.21, 6.27, 19.59], [-5.86, 2.35, 19.75], [-9.58, 1.15, 20.35], [-8.57, 4.93, 20.29], [-5.24, 6.75, 20.3], [-7.66, 2.67, 20.64], [-4.26, 4.83, 33.35], [-9.75, 1.26, 32.79], [-1.44, 2.13, 32.8], [-3.41, 1.22, 32.13], [-2.61, 3.93, 31.97], [-1.22, 0.14, 31.23], [-4.67, 3.02, 31.45], [-10.2, 2.05, 30.73], [-2.42, 2.1, 30.36], [-1.09, 3.91, 29.76], [-3.16, 4.71, 29.77], [-5.19, 3.9, 29.1], [-0.85, 1.27, 28.85], [-2.94, 2.78, 28.23], [-2.95, 0.41, 28.23], [-1.56, 4.71, 27.68], [-4.13, 4.72, 27.28], [-9.72, 1.25, 26.69], [-1.43, 2.07, 26.67], [-3.46, 1.24, 26.03], [-2.57, 3.91, 25.83], [-1.18, 0.14, 25.14], [-4.68, 3.04, 25.15], [-10.16, 2.02, 24.52], [-2.36, 1.98, 24.21], [-1.07, 3.82, 23.75], [-3.18, 4.81, 23.66], [-5.19, 4.0, 23.14], [-0.8, 1.31, 22.54], [-3.03, 2.88, 22.28], [-2.78, 0.3, 21.93], [-1.6, 4.65, 21.78], [-7.71, 2.18, 33.35], [-2.84, 6.55, 32.79], [-4.9, 7.42, 32.8], [-6.87, 6.51, 32.13], [-6.06, 1.29, 31.97], [-4.68, 5.43, 31.23], [-8.13, 0.37, 31.45], [-3.29, 7.34, 30.73], [-5.87, 7.39, 30.36], [-4.55, 1.26, 29.76], [-6.62, 2.06, 29.77], [-8.64, 1.25, 29.1], [-4.3, 6.56, 28.85], [-6.4, 0.14, 28.23], [-6.41, 5.7, 28.23], [-5.02, 2.06, 27.68], [-7.59, 2.07, 27.28], [-2.81, 6.55, 26.72], [-4.9, 7.38, 26.68], [-6.93, 6.54, 26.04], [-6.02, 1.27, 25.78], [-4.67, 5.48, 25.2], [-8.13, 0.42, 25.1], [-3.28, 7.36, 24.57], [-5.85, 7.39, 24.2], [-4.54, 1.25, 23.58], [-6.61, 2.12, 23.4], [-8.63, 1.25, 22.85], [-4.31, 6.61, 22.65], [-6.38, 0.12, 22.09], [-6.4, 5.69, 22.11], [-4.93, 3.17, 21.19], [-0.8, 7.48, 33.35], [-6.3, 3.91, 32.79], [-8.36, 4.77, 32.8], [-10.33, 3.86, 32.13], [-9.52, 6.58, 31.97], [-8.14, 2.78, 31.23], [-1.21, 5.66, 31.45], [-6.75, 4.7, 30.73], [-9.33, 4.74, 30.36], [-8.0, 6.56, 29.76], [-10.08, 7.35, 29.77], [-1.73, 6.54, 29.1], [-7.76, 3.92, 28.85], [-9.86, 5.43, 28.23], [-9.86, 3.06, 28.23], [-8.47, 7.35, 27.68], [-0.67, 7.36, 27.28], [-6.27, 3.89, 26.72], [-8.35, 4.72, 26.69], [0.0, 3.87, 26.06], [-9.48, 6.57, 25.79], [-8.11, 2.77, 25.11], [-1.21, 5.7, 25.19], [-6.74, 4.71, 24.62], [-9.3, 4.7, 24.25], [-8.02, 6.55, 23.63], [-10.09, 7.43, 23.48], [-1.73, 6.53, 23.04], [-7.75, 4.01, 22.69], [-9.88, 5.34, 22.17], [-9.77, 3.06, 21.91], [-8.43, 7.29, 21.46]], "largest_force_eV_per_A": 0.049}, "notes_on_the_results": {"known_limit": "The crystals have begun to react or mix, which the values include, where atoms have lost at least half of their shortest bonds to their own crystal and are bonded to the other: 1 Si of CoSi (from Co to C)."}, "run_times": ["structure search with the learned potential PET-MAD and D3 (224 atoms): 579 s on 16 vCPUs (AMD EPYC).", "r²SCAN+rVV10 relaxation of a slab in our DFT code, 5 runs (96 to 224 atoms): 135 to 982 s each on 16 vCPUs (Intel Xeon).", "r²SCAN+rVV10 single point of a slab in our DFT code, 5 runs (96 to 224 atoms): 93 to 1,032 s each on 16 vCPUs (AMD EPYC, Intel Xeon)."]}